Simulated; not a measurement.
{"formula": "CaAu2Zn9", "space_group": "I4_1/amd", "property": "plasma frequency and Fermi velocity", "method": {"name": "r²SCAN", "program": "The DFT code and BoltzTraP2 26.3.1", "known_error": "In our tests on 28 metals, its plasma frequencies missed the measured ones by 13% in the median and were mostly too high, most of all in the magnets Fe and FeSn, at 1.7 and 2.6 times the measured."}, "notes": ["BoltzTraP2 interpolated the bands from 943 irreducible k-points. The sums over the Fermi surface are at 300 K, without spin–orbit coupling. The plasma frequency is Drude's, unscreened. All electrons are taken to have one mean free path λ, which isn't calculated. Correlations that make electrons heavier are left out."], "structure": {"origin_choice": 2, "cell": {"a": 10.659, "c": 6.899}, "sites": [["Ca", "4a", 0, 0.75, 0.125], ["Au", "8d", 0, 0, 0.5], ["Zn", "4b", 0, 0.25, 0.375], ["Zn", "32i", 0.1216, 0.0406, 0.1749]], "relaxed_in": "r²SCAN", "starting_structure": "a calculated one from the Alexandria database"}, "values": {"plasma_frequency_eV": 4.16, "rms_fermi_velocity_1e5_m_per_s": 5.93, "resistivity_times_mean_free_path_1e-16_ohm_m2": 18.9, "lowest_plasma_frequency_eV": 3.5, "highest_plasma_frequency_eV": 4.46, "resistivity_times_mean_free_path_along_best_axis_1e-16_ohm_m2": 16.9, "resistivity_times_mean_free_path_along_worst_axis_1e-16_ohm_m2": 24.9}, "ground_state": {"method": "r²SCAN", "program": "dft", "energy_above_hull_meV_per_atom": 6, "magnetic_order": "none"}, "notes_on_the_results": {"notes": ["The plasma frequency is 4.46 eV in the ab plane and 3.50 along c, with a root mean square of 4.16. On their own k-mesh, these sums have 0.31 states per eV and atom at the Fermi level.", "The resistivity times λ is 16.9 × 10⁻¹⁶ Ω m² in the ab plane and 24.9 along c, with a harmonic mean of 18.9."]}, "run_times": {"this_property": ["r²SCAN single point with band energies, 9 runs (24 atoms, 108 k-points): from 14 s (bands at 29 k-points) to 2.8 min (bands at 320 k-points) on 16 vCPUs, summing to 11 min.", "BoltzTraP2, band interpolation and Boltzmann transport, 5 runs (24 atoms, 9 bands): from 4 s (29 irreducible k-points) to 11 s (943 irreducible k-points) on 4 vCPUs (Intel Xeon), summing to 35 s.", "Together these used 2.9 vCPU-hours."]}}